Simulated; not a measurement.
{"formula": "NH4CH2NS2", "space_group": "Pca2_1", "property": "refractive index and optical absorption", "method": {"name": "r²SCAN+rVV10 by independent particles, moved to HSE06's gap, without excitons, local fields, phonons or spin–orbit coupling", "program": "dft", "known_error": "In our tests on three crystals of molecules or rare-gas atoms the refractive index was 6 to 9% too high, partly because their relaxed cells are denser than the measured ones."}, "notes": ["Local fields, which are strong in a molecule or a molecular ion, would lower the index most along its bonds, and can halve the birefringence.", "The onsets rest on HSE06's gap, which is too narrow in such crystals, and leave out excitons, which lower a real edge and so take back much of that error, or reverse it. In our two tests, that gap lay 0.3 and 0.4 eV above the measured edge of absorption.", "Coordinates of k are in the reciprocal axes of the conventional cell.", "The remaining notes are on the crystal's structure and ground state.", "In a crystal of molecules, the gap in r²SCAN+rVV10 was typically 35 to 45% narrower than by G₀W₀ in our tests."], "values": {"refractive_index_at_long_wavelengths": 1.9, "electronic_permittivity": 3.59, "refractive_index_at_589_nm": 1.96, "refractive_index_at_589_nm_by_polarisation": {"along a": 1.83, "along b": 1.99, "along c": 2.04}, "birefringence_at_long_wavelengths": 0.179, "birefringence_at_589_nm": 0.21, "abbe_number": 19, "onset_of_direct_absorption_at_1_per_μm_eV": 4.01, "onset_above_band_gap_eV": 0.3, "onset_of_direct_absorption_at_10_per_μm_eV": 4.28, "direct_absorption_at_589_nm_per_μm": 0, "efficiency_of_an_ideal_solar_cell_0.5_μm_thick_by_direct_absorption_percent": 0.1}, "structure": {"cell": {"a": 8.109, "b": 5.518, "c": 10.568}, "sites": [["C", "4a", 0.0868, 0.1336, 0], ["H", "4a", 0.1527, 0.5225, 0.3849], ["H", "4a", 0.1634, 0.5153, 0.2253], ["H", "4a", 0.1883, 0.38, 0.8121], ["H", "4a", 0.2063, 0.0583, 0.1661], ["H", "4a", 0.2011, 0.6863, 0.8122], ["H", "4a", 0.2443, 0.8557, 0.0445], ["N", "4a", 0.1858, 0.0071, 0.0754], ["N", "4a", 0.232, 0.5261, 0.3076], ["S", "4a", 0.0032, 0.3998, 0.0554], ["S", "4a", 0.0493, 0.0307, 0.8494]], "relaxed_in": "r²SCAN+rVV10", "starting_structure": "a calculated one from the Materials Project"}, "ground_state": {"method": "r²SCAN+rVV10", "program": "dft", "energy_above_hull_meV_per_atom": 28, "magnetic_order": "none"}, "notes_on_the_results": {"notes": ["Every transition is moved up by 0.82 eV, which makes the least direct gap 3.74 eV, as in HSE06. The band gap in HSE06 is 3.71 eV, and without phonons nothing is absorbed between the two.", "The transition across r²SCAN+rVV10's least direct gap, at a point near k = (0.15, 0.5, 0), is weak: its Kane energy 2|p|²/m is 0.05 eV, as a mean over polarisations (0.02 along a, 0.00 along b and 0.14 along c). The first transition at that point whose mean Kane energy is 1 eV or more lies 0.55 eV higher.", "The polarisations' onsets lie close together: their spread, from where one reaches 1 per μm to where all do, is 0.05 eV.", "Up to 11 eV, the mean ε₂, smoothed by 0.1 eV, has peaks of 4.0 at 4.7 eV, 3.9 at 5.2 eV, 4.4 at 8.2 eV and 5.1 at 10.0 eV."]}, "run_times": {"this_property": ["HSE06 single point with band energies (44 atoms, 24 k-points, bands at 6 k-points): 28 s on 16 vCPUs (AMD EPYC).", "r²SCAN+rVV10 single point with independent-particle optics (44 atoms, 54 k-points, 176 bands, k·p interpolation between the k-points): 60 s on 16 vCPUs (Intel Xeon).", "r²SCAN+rVV10 single point with independent-particle optics (44 atoms, 54 k-points, 1 k-point for the optics, 63 empty bands): 13 s on 16 vCPUs (AMD EPYC).", "Together these used 27 vCPU-minutes."]}}